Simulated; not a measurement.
{"formula": "Ba2Pd4Al3", "space_group": "Cmce", "property": "optical response and colour of a metal", "method": {"name": "r²SCAN", "program": "dft", "known_error": "In our tests on 21 metals, its reflectance near 633 nm missed the measured one by 4 percentage points in the median, but by 19 to 28 in copper, TiN and AuAl₂, and in an earlier test by 38 in VN."}, "notes": ["The spectrum is that of independent particles, without local fields or spin–orbit coupling. The free electrons' damping isn't calculated, but taken as 0.1 eV. The transitions between bands are smeared by 0.1 eV, and their lifetimes, which would smooth peaks and dips, are left out.", "A reflectance is a flat surface's at normal incidence, and the colour is that of its mirror reflection in daylight. They and ε are means over polarisations. The film is free-standing and has that mean ε, and the sunlight is AM1.5G. The sphere is far smaller than the wavelength, and a value for a range is a mean over photon energy.", "The lowest plasmon is taken as the first energy at which ε₁ rises through zero with an ε₂ under 2, or under 5 if that zero is sharp. The strongest peak of energy loss can lie far higher. Over 8 eV ε₁ often grazes zero, so the plasmon can be many eV wide, and another zero could have counted. Its energy hasn't been tested against measurement."], "values": {"unscreened_plasma_energy_of_free_electrons_eV": 3.09, "least_unscreened_plasma_energy_over_polarisations_eV": 2.61, "polarisation_of_plasmon_and_onset": "along c", "lowest_plasmon_eV": 11.95, "interband_onset_eV": null, "reflectance_percent": {"450 nm": 45, "550 nm": 47, "633 nm": 52, "650 nm": 53}, "permittivity_at_633_nm": {"ε1": -3.3, "ε2": 12}, "interband_ε2": {"0.5 eV": 79, "0.75 eV": 46, "1 eV": 36, "1.25 eV": 26, "1.5 eV": 20, "2 eV": 12, "3 eV": 10, "5 eV": 6.0}, "plasmonic_quality_−ε1/ε2_at_633_nm": 0.27, "colour_CIELAB": {"L*": 75, "a*": 3, "b*": 3, "C*": 4}, "sunlight_absorbed_by_an_opaque_piece_percent": 42, "daylight_through_a_10_nm_film_percent": 36, "width_of_hyperbolic_range_eV": 0.0, "absorption_of_a_small_sphere_in_water_um2_per_um3": {"400 to 700 nm": 22, "700 to 1350 nm": 6.1}, "mean_interband_ε2_from_800_to_2500_nm": 38}, "structure": {"cell": {"a": 5.814, "b": 17.03, "c": 7.595}, "sites": [["Ba", "8f", 0, 0.1065, 0.4102], ["Pd", "8e", 0.25, 0.4304, 0.25], ["Pd", "8f", 0, 0.194, 0.0161], ["Al", "4a", 0, 0, 0], ["Al", "8e", 0.25, 0.2756, 0.25]], "relaxed_in": "r²SCAN", "starting_structure": "a guess, made by putting other elements into a known structure and scaling its cell"}, "ground_state": {"method": "r²SCAN", "program": "dft", "energy_above_hull_meV_per_atom": 142, "magnetic_order": "none"}, "notes_on_the_results": {"notes": ["The free electrons' plasma energy is 3.09 eV (3.1 along a, 2.6 along b and 3.5 along c). The plasmon is given for light polarised along c, where the crystal conducts best. That polarisation's ε₁ first rises through zero at 2.38 eV, but with an ε₂ of 10 that is too damped to count as a plasmon. The lowest zero that is sharp, or has little loss, is the plasmon at 11.95 eV.", "For light polarised along c, the ε₂ of the transitions between bands is already over 1 at 0.3 eV, the lowest energy that is looked at, so no onset is given. A clear window, in which it stays under 1 just above the plasmon, is looked for only where the plasmon lies under 5 eV.", "At 633 nm, depending on the polarisation, it reflects 54% along a, 51% along b and 51% along c, a contrast of 4 points by the unrounded values.", "The absorption of a small sphere of it in water has no strong, clear peak between 0.5 and 5 eV, but rises to 76 μm² per μm³ by 5 eV. The sphere's plasmon needs ε₁ near −3.5 and a small ε₂.", "From 2.38 eV to 3.34 eV, ε₁ is negative for one polarisation and positive for another. But to count as hyperbolic it has to be larger in size than ε₂ in both, and no such range is 0.05 eV wide. Within that stretch it comes nearest at 2.68 eV, where ε is −3.7 + 11i along a, 0.73 + 11i along b and 1.1 + 11i along c."]}, "run_times": {"this_property": ["r²SCAN single point with independent-particle optics (18 atoms, 160 k-points, 80-point k-mesh for the optics, 269 bands, k·p interpolation between the k-points): 91 s on 16 vCPUs (Intel Xeon)."]}}